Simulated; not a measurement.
{"formula": "TlPuCl5", "space_group": "C2/c", "property": "relaxed structure and formation energy", "method": {"name": "r²SCAN+rVV10", "program": "dft", "known_error": "On compounds of Pa to Cm in our tests, with or without rVV10, it missed over 50 measured formation enthalpies by 0.07 to 0.08 eV per atom and 147 volumes by 2.2% on average."}, "notes": ["A learned potential took the relaxation's first steps, and DFT finished it. No distortion of lower symmetry was looked for, except any that an order of spins or orbitals brings, so the crystal may be unstable against one.", "The values with spin–orbit coupling rest on a further run, with no atom moved and the spins started along c. All the others leave it out. With Pa to Cm we haven't tested the coupling's effect on the formation energy against measurement, and it can differ much between functionals and between programs.", "The hull is built from a list of measured and predicted phases of these elements, in the same method. Most of those were relaxed by a learned potential and then loosely by DFT, which in a few left the potential's cell as it was.", "In our tests the cohesive energies of Th to Cm missed by up to 1 eV per atom.", "Without spin–orbit coupling, which lowers free atoms of Tl, Pb, Bi and Po, the cohesive energy is too high.", "The density takes Pu's mass number as 244.", "A label such as Cl1 counts that element's sites, in the structure's order.", "A partly filled 5f shell has several states in r²SCAN, and a calculation can end in one that is up to 0.1 eV per atom above the lowest, with another gap and another ranking of the magnetic orders.", "The moments on plutonium are the spins alone, without the orbital moment, which opposes the spin and is usually as large or larger. The real moments on plutonium, and their order, may be quite different, or they may vanish.", "Plutonium has no stable isotope, so this crystal is radioactive.", "r²SCAN+rVV10 can choose the wrong magnetic order, or give one to a crystal that really has none."], "caution": "Some of these results are doubtful; see the notes after them.", "structure": {"cell": {"a": 11.45, "b": 7.21, "c": 10.912, "beta": 114.46}, "sites": [["Tl", "4e", 0, 0.4995, 0.25], ["Pu", "4a", 0, 0, 0], ["Cl", "4e", 0, 0.0307, 0.25], ["Cl", "8f", 0.118, 0.3109, 1.0364], ["Cl", "8f", 0.204, 0.1841, 0.6225]], "relaxed_in": "r²SCAN+rVV10", "before_relaxation": {"source": "a calculated one from the Alexandria database", "space_group": "C2/c", "cell": {"a": 12.25, "b": 8.595, "c": 10.581, "beta": 113.74}, "sites": [["Tl", "4e", 0, 0.4672, 0.25], ["Pu", "4a", 0, 0, 0], ["Cl", "4e", 0, 0.0695, 0.25], ["Cl", "8f", 0.068, 0.2839, 0.9961], ["Cl", "8f", 0.2153, 0.0897, 0.6167]]}}, "values": {"formation_energy_eV_per_atom": -1.851, "energy_above_hull_meV_per_atom": 56, "cohesive_energy_eV_per_atom": 3.65, "band_gap_eV": 0.9, "gap_is_direct": false, "least_direct_gap_eV": 0.95, "density_g_per_cm3": 5.07, "volume_Å3_per_atom": 29.28, "magnetic_order": "ferromagnetic", "kind_of_order_is_decided_in_this_method": false, "net_moment_μB_per_formula_unit": 4.0, "formation_energy_with_spin_orbit_eV_per_atom": -1.841, "band_gap_with_spin_orbit_eV": 0.91, "dimensions_of_bonding": 3, "is_polar": false, "nearest_neighbours_Å": {"Pu–Cl": 2.53, "Tl–Cl": 3.16}, "neighbours": {"Tl": "7 Cl at 3.16 to 3.42 Å [3 more Cl at 3.83 to 3.91 Å]", "Pu": "6 Cl (2 at 2.53, 2 at 2.56 and 2 at 2.74 Å) [PuCl₆ octahedron, angles 84 to 96°]", "Cl1": "2 Pu at 2.74 Å (171° apart) and 1 Tl at 3.38 Å", "Cl2": "1 Pu at 2.56 Å and 2 Tl at 3.16 and 3.42 Å", "Cl3": "1 Pu at 2.53 Å and 1 Tl at 3.36 Å"}, "lowest_mixture_of_other_formulas": [{"formula": "Tl2PuCl6", "space_group": "P2_1/c", "share_of_atoms": 0.643, "formation_energy_eV_per_atom": -1.772, "structure_is_by_analogy": true}, {"formula": "PuCl4", "space_group": "C2/c", "share_of_atoms": 0.357, "formation_energy_eV_per_atom": -2.151, "structure_is_by_analogy": true}], "energy_above_that_mixture_meV_per_atom": 56}, "notes_on_the_results": {"notes": ["The crystal's relaxation moved far from the starting structure.", "Through its 7 Cl, Tl shares edges with 2 Tl and 2 Pu, and corners with 4 Pu. Through its 6 Cl, Pu shares edges with 2 Tl, and corners with 4 Tl and 2 Pu (Pu–Cl–Pu 171°).", "The formation energy is relative to hcp Tl, distorted δ-Pu (not its usual form, antiferromagnetic in r²SCAN+rVV10, unlike the real metal) and Cl₂ molecules.", "Another structure of this formula, one from Alexandria in space group C2/c too, is level with the crystal, and has nearly the same volume.", "The magnetic order is undecided, since the lowest states are too close to rank with confidence.", "The gap depends on the order: in r²SCAN+rVV10 and on the same k-points, another state, with opposed spins and no net moment, has a gap that is 0.07 eV wider.", "The band gap is indirect, from the zone-boundary point k = (1, 0, 0) to the zone-boundary point k = (0.5, 0.5, 0). Both edges of the gap belong to the majority spin. The least direct gap within one spin lies at the zone-boundary point k = (1, 0, 0). r²SCAN puts the filled 5f levels of plutonium too high and the empty ones too low, so the real gap may be much wider than r²SCAN's, as it was by 1.5 to 2 eV in our tests of three dioxides. Here k is in the reciprocal axes of the conventional cell.", "Spin–orbit coupling changes the gap by at most a third, and on average narrows the direct gaps by under a third of the least one, so the bands are taken not to be inverted by it."]}, "run_times": {"relaxation_and_ground_state": ["The learned potential PET-OMat, first guess at the structure, which DFT may not use (14 atoms): 7 s on 4 vCPUs (AMD EPYC).", "r²SCAN+rVV10 single point (14 atoms, 18 k-points, spin-polarised): 8.5 min on 4 vCPUs (Intel Xeon).", "r²SCAN+rVV10 single point, 18 runs (spin-polarised): from 26 s (14 atoms, 45 k-points, light settings) to 4.1 min (28 atoms, 18 k-points, light settings) on 16 vCPUs, summing to 24 min.", "r²SCAN+rVV10 relaxation, with its SCF unconverged (14 atoms, 18 k-points, spin-polarised, 6 steps): 4.1 min on 16 vCPUs (AMD EPYC).", "r²SCAN+rVV10 relaxation, 6 runs (spin-polarised): from 2.0 min (14 atoms, 120 k-points, 2 steps) to 27 min (14 atoms, 18 k-points, 18 steps) on 16 vCPUs, summing to 49 min.", "r²SCAN+rVV10 single point with band energies, 3 runs (14 atoms, spin-polarised): from 69 s (30 k-points, bands at 18 k-points) to 3.0 min (120 k-points, bands at 107 k-points) on 16 vCPUs (Intel Xeon), summing to 6.9 min.", "r²SCAN+rVV10+SOC single point with band energies, 2 runs (14 atoms, 30 k-points): 5.6 min (bands at 18 k-points) and 13 min (with a search for the band edges over many further k-points) on 16 vCPUs (Intel Xeon).", "Together these used 28 vCPU-hours."]}}